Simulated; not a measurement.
{"formula": "Na3NpGe2Se6", "space_group": "C2/m", "property": "relaxed structure and formation energy", "method": {"name": "r²SCAN+rVV10", "program": "dft", "known_error": "On compounds of Pa to Cm in our tests, with or without rVV10, it missed over 50 measured formation enthalpies by 0.07 to 0.08 eV per atom and 147 volumes by 2.2% on average."}, "notes": ["A learned potential took the relaxation's first steps, and DFT finished it. No distortion of lower symmetry was looked for, except any that an order of spins or orbitals brings, so the crystal may be unstable against one.", "The values with spin–orbit coupling rest on a further run, with no atom moved and the spins started along c. All the others leave it out. With Pa to Cm we haven't tested the coupling's effect on the formation energy against measurement, and it can differ much between functionals and between programs.", "The hull is built from a list of measured and predicted phases of these elements, in the same method. Most of those were relaxed by a learned potential and then loosely by DFT, which in a few left the potential's cell as it was.", "In our tests the cohesive energies of Th to Cm missed by up to 1 eV per atom.", "The states at the Fermi level are averaged over about 0.1 eV.", "A label such as Na1 counts that element's sites, in the structure's order.", "The formation energy is relative to bcc Na, α-Np, diamond Ge and trigonal Se.", "Our list of phases has no other structure of this formula, so none was compared.", "A partly filled 5f shell has several states in r²SCAN, and a calculation can end in one that is up to 0.1 eV per atom above the lowest, with another gap and another ranking of the magnetic orders.", "The moments on neptunium are the spins alone, without the orbital moment, which opposes the spin and is usually as large or larger. The real moments on neptunium, and their order, may be quite different, or they may vanish.", "Neptunium has no stable isotope, so this crystal is radioactive.", "r²SCAN+rVV10 can give a metal moments that are too large, or that the real one lacks, and can choose the wrong order."], "caution": "Some of these results are doubtful; see the notes after them.", "structure": {"cell": {"a": 6.998, "b": 12.118, "c": 7.18, "beta": 108.95}, "sites": [["Na", "2a", 0, 0, 0], ["Na", "4g", 0, 0.3314, 0], ["Np", "2d", 0, 0.5, 0.5], ["Ge", "4h", 0, 0.1662, 0.5], ["Se", "4i", 0.2386, 0, 0.7242], ["Se", "8j", 0.2426, 0.332, 0.7241]], "relaxed_in": "r²SCAN+rVV10", "before_relaxation": {"source": "a calculated one from the Alexandria database", "space_group": "C2/m", "cell": {"a": 7.133, "b": 12.363, "c": 7.241, "beta": 109.16}, "sites": [["Na", "2a", 0, 0, 0], ["Na", "4g", 0, 0.3296, 0], ["Np", "2d", 0, 0.5, 0.5], ["Ge", "4h", 0, 0.1658, 0.5], ["Se", "4i", 0.2473, 0, 0.7197], ["Se", "8j", 0.2365, 0.337, 0.7205]]}}, "values": {"formation_energy_eV_per_atom": -1.001, "energy_above_hull_meV_per_atom": 79, "cohesive_energy_eV_per_atom": 3.72, "band_gap_eV": 0.0, "states_at_fermi_level_per_eV_per_atom": 0.29, "unenhanced_sommerfeld_coefficient_mJ_per_K2_per_mol_of_atoms": 0.69, "density_g_per_cm3": 5.33, "volume_Å3_per_atom": 24.0, "magnetic_order": "antiferromagnetic", "kind_of_order_is_decided_in_this_method": false, "net_moment_μB_per_formula_unit": 0.0, "formation_energy_with_spin_orbit_eV_per_atom": -0.999, "band_gap_with_spin_orbit_eV": 0.0, "states_at_fermi_level_with_spin_orbit_per_eV_per_atom": 0.29, "dimensions_of_bonding": 3, "is_polar": false, "nearest_neighbours_Å": {"Ge–Se": 2.77, "Np–Se": 2.8, "Na–Se": 2.96}, "neighbours": {"Na1": "6 Se (2 at 2.98 and 4 at 3.00 Å) [NaSe₆ octahedron, angles 85 to 95°]", "Na2": "6 Se (2 at 2.96, 2 at 3.00 and 2 at 3.01 Å) [NaSe₆ octahedron, angles 85 to 96°]", "Np": "6 Se at 2.80 Å [NpSe₆ octahedron, angles 87 to 93°]", "Ge": "6 Se (2 at 2.77 and 4 at 2.78 Å) [GeSe₆ octahedron, angles 87 to 93°]", "Se1": "2 Ge at 2.77 Å, 1 Np at 2.80 Å and 3 Na (1 at 2.98 and 2 at 3.01 Å)", "Se2": "2 Ge at 2.78 Å, 1 Np at 2.80 Å and 3 Na (1 at 2.96 and 2 at 3.00 Å)"}, "lowest_mixture_of_other_formulas": [{"formula": "Na4Ge2Se5", "space_group": "P-1", "share_of_atoms": 0.509, "formation_energy_eV_per_atom": -0.953, "structure_is_from": "the Materials Project"}, {"formula": "NaGeSe2", "space_group": "P-1", "share_of_atoms": 0.259, "formation_energy_eV_per_atom": -0.75, "structure_is_by_analogy": true}, {"formula": "Np3Se5", "space_group": "Pnma", "share_of_atoms": 0.222, "formation_energy_eV_per_atom": -1.8, "structure_is_from": "the Materials Project"}, {"formula": "Ge", "share_of_atoms": 0.009}], "energy_above_that_mixture_meV_per_atom": 79}, "notes_on_the_results": {"notes": ["Through its 6 Se, each Na shares edges with 6 Na, 2 Np and 4 Ge, and corners with 2 Np and 4 Ge. Through its 6 Se, Np shares edges with 6 Na and 6 Ge, and corners with 6 Na. Through its 6 Se, Ge shares edges with 6 Na, 3 Np and 3 Ge, and corners with 6 Na.", "The magnetic order is undecided, since the lowest states are too close to rank with confidence.", "Its Fermi level lies about 0.3 eV below a gap of about 0.6 eV, with 2 holes between them for every 24 atoms. r²SCAN puts the filled 5f levels of neptunium too high and the empty ones too low, which can close a gap."]}, "run_times": {"relaxation_and_ground_state": ["The learned potential PET-OMat, first guess at the structure, which DFT may not use (12 atoms): 9 s on 4 vCPUs (AMD EPYC).", "r²SCAN+rVV10 single point (12 atoms, 36 k-points, spin-polarised): 2.9 min on 4 vCPUs (Intel Xeon).", "r²SCAN+rVV10 single point, 14 runs: from 18 s (12 atoms, 5×5×5 k-mesh, light settings) to 4.0 min (24 atoms, 144 k-points, spin-polarised) on 16 vCPUs, summing to 18 min.", "r²SCAN+rVV10 relaxation (12 atoms, 135 k-points, spin-polarised, 6 steps): 7.6 min on 16 vCPUs (Intel Xeon).", "r²SCAN+rVV10 single point with band energies (24 atoms, 144 k-points, bands at 259 k-points, spin-polarised): 9.6 min on 16 vCPUs (Intel Xeon).", "r²SCAN+rVV10 single point with density of states (24 atoms, 40 k-points, 320-point k-mesh for the density of states, spin-polarised): 4.2 min on 16 vCPUs (Intel Xeon).", "r²SCAN+rVV10+SOC single point with density of states (24 atoms, 40 k-points, 320-point k-mesh for the density of states): 65 min on 16 vCPUs (Intel Xeon).", "Together these used 28 vCPU-hours."]}}